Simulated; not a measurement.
{"formula": "GdMoO4F", "space_group": "P2_1/c", "property": "electric field gradients and quadrupole couplings", "method": {"name": "r²SCAN", "program": "dft", "known_error": "In our tests on 74 crystals, none a known magnet or with a U, 83 quadrupole couplings lay typically 10% from the measured ones, but small ones can be far off, and in four salts with nearly degenerate d orbitals Fe's Mössbauer splittings were mostly 1.6 to 3 times too large."}, "notes": ["The gradients are for atoms at rest. Vzz is the tensor's principal value of largest size. A coupling is the size of eQVzz/h, for the isotope's tabulated quadrupole moment Q (Stone, IAEA, INDC(NDS)-0833, 2021). A site's number counts its element's sites in the structure's order.", "Spin–orbit coupling is left out, which can move the gradients at and beside Gd. In our tests it moved some heavy elements' by next to nothing, and Bi's in Bi₂Se₃ by over half.", "The gradient at Gd is less sure than the known error says: in our tests on three metals, Gd's was 0.4 to 1.6 times the measured one.", "The gradients are those of the magnetic state, whose order, uneven filling of the orbitals or slight distortion can give a site a gradient or an asymmetry that the structure's symmetry forbids. Where it makes a site's atoms differ, the largest is given. An NQR line leaves out the hyperfine field of that order, which would split it.", "The remaining notes are on the crystal's structure and ground state.", "In a wide-gap oxide of Ti, V, Nb, Ta, Mo or W, the gap in r²SCAN is typically 0 to 15% below the measured edge of absorption, by our tests.", "r²SCAN can choose the wrong magnetic order, or give one to a crystal that really has none."], "caution": "Some of these results are doubtful; see the notes after them.", "structure": {"cell": {"a": 5.257, "b": 12.41, "c": 6.74, "beta": 112.95}, "sites": [["Gd", "4e", 0.1385, 0.0527, 0.2993], ["Mo", "4e", 0.4223, 0.1428, 0.8701], ["O", "4e", 0.1953, 0.0661, 0.9606], ["O", "4e", 0.2665, 0.6535, 0.4106], ["O", "4e", 0.308, 0.2257, 0.2927], ["O", "4e", 0.4939, 0.0695, 0.6658], ["F", "4e", 0.0459, 0.5991, 0.9616]], "relaxed_in": "r²SCAN", "starting_structure": "a calculated one from the Materials Project"}, "values": {"sites": {"Gd": {"Vzz_1e21_V_per_m2": 9.35, "asymmetry": 0.59, "isotope": "155Gd", "quadrupole_coupling_size_MHz": 287, "highest_NQR_line_MHz": 152}, "Mo": {"Vzz_1e21_V_per_m2": 5.47, "asymmetry": 0.76, "isotope": "95Mo", "quadrupole_coupling_size_MHz": 2.91, "highest_NQR_line_MHz": 0.801}, "O1": {"Vzz_1e21_V_per_m2": 3.36, "asymmetry": 0.6, "Vzz_axis": "towards a neighbouring Mo", "isotope": "17O", "quadrupole_coupling_size_MHz": 2.08, "highest_NQR_line_MHz": 0.588}, "O2": {"Vzz_1e21_V_per_m2": -2.2, "asymmetry": 0.58, "Vzz_axis": "at 74° to its shortest bond (to Mo)", "isotope": "17O", "quadrupole_coupling_size_MHz": 1.36, "highest_NQR_line_MHz": 0.387}, "O3": {"Vzz_1e21_V_per_m2": 2.64, "asymmetry": 0.98, "isotope": "17O", "quadrupole_coupling_size_MHz": 1.63, "highest_NQR_line_MHz": 0.434}, "O4": {"Vzz_1e21_V_per_m2": 3.34, "asymmetry": 0.04, "Vzz_axis": "towards a neighbouring Mo", "isotope": "17O", "quadrupole_coupling_size_MHz": 2.06, "highest_NQR_line_MHz": 0.619}, "F": {"Vzz_1e21_V_per_m2": -2.45, "asymmetry": 0.87}}}, "ground_state": {"method": "r²SCAN", "program": "dft", "energy_above_hull_meV_per_atom": 0, "magnetic_order": "antiferromagnetic", "kind_of_order_is_decided_in_this_method": false}, "notes_on_the_results": {"notes": ["By Löwdin's projections, O1's p orbital along the axis of Vzz holds 1.55 electrons, and the two across it 1.67 each on average; O3's p orbital along the axis of Vzz holds 1.52 electrons, and the two across it 1.64 each on average; O4's p orbital along the axis of Vzz holds 1.54 electrons, and the two across it 1.66 each on average. These counts move charge from anions to cations, so they compare only between sites with like neighbours, and to about 0.03 electron. In our tests an imbalance of under 0.2 electron followed the gradient poorly.", "Where the asymmetry is near 1, Vzz's sign and axis say little.", "The remaining notes are on the crystal's structure and ground state.", "The magnetic order is undecided, since the lowest states are too close to rank with confidence."]}, "run_times": {"this_property": ["r²SCAN single point with electric field gradients (28 atoms, 96 k-points, spin-polarised): 3.8 min on 16 vCPUs (AMD EPYC).", "r²SCAN single point (28 atoms, 96 k-points, spin-polarised): 2.1 min on 16 vCPUs (AMD EPYC).", "Together these used 93 vCPU-minutes."]}}